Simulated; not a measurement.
{"formula": "Ag2PtF8", "space_group": "C2/m", "property": "band gap and magnetic moments under pressure", "method": {"name": "r²SCAN, from cells of slightly less and more volume with the shape and atoms relaxed, at 0 K", "program": "dft", "known_error": "In our tests of r²SCAN on nine mostly stiff crystals without moments, the gap's dE/d ln V was on average 1.0 eV from the measured one and its dE/dP 7 meV per GPa, though a soft crystal's error per GPa can be many times that, and those tests say nothing of a magnet's slopes."}, "notes": ["The slopes leave out spin–orbit coupling, which can change them.", "The remaining notes are on the crystal's structure and ground state.", "r²SCAN can choose the wrong magnetic order, or give one to a crystal that really has none."], "caution": "Some of these results are doubtful; see the notes after them.", "structure": {"cell": {"a": 9.075, "b": 7.23, "c": 4.634, "beta": 83.16}, "sites": [["Ag", "4i", 0.3592, 0, 0.2701], ["Pt", "2a", 0, 0, 0], ["F", "4i", 0.126, 0, 0.3096], ["F", "4i", 0.415, 0, 0.754], ["F", "8j", 0.132, 0.1856, 0.809]], "relaxed_in": "r²SCAN", "starting_structure": "a calculated one from the Alexandria database"}, "values": {"gap_slope_with_pressure_meV_per_GPa": 26.5, "gap_slope_with_log_volume_eV": -1.04, "least_direct_gap_slope_with_log_volume_eV": -0.54, "log_moment_slope_with_log_volume": 0.01, "hydrostatic_bulk_modulus_GPa": 39.3}, "ground_state": {"method": "r²SCAN", "program": "dft", "energy_above_hull_meV_per_atom": 42, "band_gap_eV": 0.43, "band_gap_with_spin_orbit_eV": 0.37, "magnetic_order": "antiferromagnetic"}, "notes_on_the_results": {"notes": ["With 2% less and more volume (steps of 0.02 in ln V), and the shape and atoms relaxed, in the same magnetic order, the pressure changes by +0.87 and −0.70 GPa, which is a bulk modulus of 39.3 GPa. Each 1% of volume changes a by 0.30%, b by 0.23% and c by 0.31%, and the angles too.", "The r²SCAN gap changes by +22 meV when squeezed and by −19 meV when stretched, so dE/d ln V is −1.04 eV and dE/dP is 26.5 meV per GPa.", "The least direct gap changes by +9 meV when squeezed and by −13 meV when stretched, so its dE/d ln V is −0.54 eV and its dE/dP is 13.9 meV per GPa.", "The integral of the spin density's size, which is 0.17 μB per atom, changes by +0.04% when squeezed and by +0.07% when stretched, so d ln m/d ln V is 0.01.", "A slope of under 1 eV in the volume is within the method's error, so even its sign is unsure.", "The remaining notes are on the crystal's structure and ground state.", "Without a U, the gap in r²SCAN of a compound with moments on an open d shell can be several times too narrow."]}, "run_times": {"this_property": ["r²SCAN relaxation in a fixed cell, 11 runs (22 atoms, 144 k-points, spin-polarised): from 29 s (1 step) to 56 s (5 steps) on 16 vCPUs (AMD EPYC), summing to 7.8 min.", "r²SCAN single point with band energies, 3 runs (22 atoms, 144 k-points, spin-polarised): from 32 s (bands at 68 k-points) to 41 s (bands at 54 k-points) on 16 vCPUs, summing to 1.8 min.", "Together these used 2.6 vCPU-hours."]}}